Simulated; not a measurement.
{"formula": "GaAlN2", "space_group": "P-4m2", "property": "point defect", "of": {"defect": "Si on Al's site"}, "method": {"name": "r²SCAN supercell at one k-point, searched from several starting structures in PBEsol, corrected for its size, and set against HSE06's band edges", "program": "VASP 6.6.1, with our DFT code for the band edges and the permittivity, and pydefect 0.10.1 for the correction"}, "notes": ["Charges from +1 to −1 were calculated, in a supercell of 72 atoms whose images lie 9.9 Å apart. There, at one mean-value k-point, away from Γ, VASP relaxed ten defect structures with PBEsol, and then, with r²SCAN, the best at each charge that the defect held. A relaxation stops, often at its first step in the second functional, once it is predicted to gain under 4 meV more in the first or 8 meV in the second, and that gain is counted. One that runs out of steps may have up to 50 meV left. The size correction (after Kumagai and Oba) uses a static permittivity of 8.8 to 8.9 by axis.", "The remaining notes are on the crystal's structure and ground state.", "The gap in r²SCAN is typically 20 to 30% too narrow, by our tests."], "caution": "Some of these results are doubtful; see the notes after them.", "structure": {"cell": {"a": 3.139, "c": 4.423}, "sites": [["Ga", "1a", 0, 0, 0], ["Al", "1c", 0.5, 0.5, 0.5], ["N", "2g", 0, 0.5, 0.2609]], "relaxed_in": "r²SCAN", "starting_structure": "a calculated one from the Open Quantum Materials Database"}, "values": {"host_band_gap_eV": 4.17, "stable_charges": [1, 0], "transition_levels": [{"charges": "+1/0", "above_valence_band_eV": 4.12, "below_conduction_band_eV": 0.05, "kind": "shallow donor"}], "formation_energy_with_fermi_level_at_valence_band_top_eV": {"+1": -2.54, "0": 1.58}, "formation_energy_with_fermi_level_in_mid_gap_eV": -0.45, "growth_for_these_energies": {"favours_the_defect": "most", "chemical_potentials_from_elements_at_0_K_eV": {"Si": -1.25, "Al": -1.96}, "in_equilibrium_with": ["the phases into which the crystal would decompose, in its place", "elemental Ga", "solid AlN from the Materials Project", "solid GaN from the Materials Project", "solid Si₃N₄ from the Materials Project"]}}, "ground_state": {"method": "r²SCAN", "program": "our DFT code", "energy_above_hull_meV_per_atom": 16, "magnetic_order": "none"}, "notes_on_the_results": {"notes": ["Aligned by the mean electrostatic potential, HSE06's valence-band top lies 0.62 eV below r²SCAN's, and its conduction-band bottom 0.18 eV above r²SCAN's, whose gap is 3.37 eV with the supercell's settings. Unless it is said below, a deep level stays put while those edges move, so its depth changes by that edge's shift.", "The level (+1/0) is shallow: no deeper state of its electron was found by a search that began in PBEsol, and a hydrogen-like model with a calculated band mass of 0.27 free-electron masses binds it by roughly 0.046 eV.", "At a charge of +1, it has 4 N at 1.78 Å, where Al had 4 N at 1.89 Å.", "These energies put the crystal 16 meV per atom above its competing phases of other formulas, which is within the functional's error, so it is taken as level with them, which narrows the chemical potentials' range or fixes them.", "At a charge of −1 the extra electrons spread widely from each of the search's usual starting structures that settled in PBEsol, whose conduction band lies too low. So three distorted starting structures were relaxed again at a k-point where that band lies 0.86 eV higher. The lowest structure that kept those electrons localised was relaxed in r²SCAN at the usual k-point, and kept them there too.", "With the Fermi level at the valence-band top, the formation energy is 7.19 eV at a charge of −1. By these runs that charge is never stable, and in a larger cell the defect may not keep it.", "N₂ is taken as no richer than at 1000 K and 1 bar, and all else is at 0 K. With the Fermi level less than 2.54 eV above the valence-band top its energy is below zero, so it would form until it had pushed the Fermi level back.", "Only the nearest neighbours are listed, so longer bonds may be left out. HSE06 often makes so wide a gap too narrow, by a few tenths of an eV or, in the widest, by over 2 eV, so levels may lie further from one edge or both than is given, and one just inside the true gap may be missed. The edges' error also passes into the formation energies of charged states, and of those with a shallow or localised carrier.", "The remaining notes are on the crystal's structure and ground state.", "Another structure of this formula, one from the Materials Project in space group P3m1, lies 8 meV per atom below the crystal."], "on_the_method": {"known_error": "Twenty donors' levels were 0.15 eV from measured ones on average, but the seven deeper than 0.1 eV were 0.4 off and the worst 1.4; formation energies were 0.5 eV off for Schottky and Frenkel pairs, nearly all in halides, and a like calculation of neutral oxygen vacancies was 0.8 eV off."}}, "run_times": {"this_property": ["Our DFT code, r²SCAN single point (4 atoms, 192 k-points): 4 s on 4 vCPUs (Intel Xeon).", "Our DFT code, HSE06 single point with band energies (4 atoms, 108 k-points, bands at 1 k-point): 6 s on 16 vCPUs (Intel Xeon).", "Our DFT code, r²SCAN single point with band energies (4 atoms, 567 k-points, bands at 4 k-points): 5 s on 4 vCPUs (Intel Xeon).", "Our DFT code, r²SCAN DFPT Γ-point phonons, permittivity and Born charges with their ground state (4 atoms, 192 k-points, further k-points of its own for the field's response): 11 s on 4 vCPUs (AMD EPYC).", "pydefect, finite-size charge corrections, 10 runs: 2 s each on 4 vCPUs (AMD EPYC), summing to 20 s.", "Its runs, timed or not, include those on the perfect crystal, and any on an element, but not those behind its hull of competing phases."]}}